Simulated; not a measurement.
{"material": "amorphous Si₅₁C₂₁N₁₅H₁₃ at 2.253 g/cm³", "family": "covalent amorphous films", "design": {"base": "Si", "second": "C", "second_percent": 21, "third": "N", "third_percent": 15, "fourth": "H", "fourth_percent": 13, "packing": 89}, "nominal_atomic_percent": {"C": 21.0, "H": 13.0, "N": 15.0, "Si": 51.0}, "method": "One cell of this glass, which learned potentials quenched from the melt and DFT then relaxed. One cell's values scatter about the glass's. Springs hindered gas molecules from forming while it was hot, and where there is Si they also hinder any O from bonding to C or H. The density is an input. So fast a quench leaves far more dangling bonds than a real film has, and the composition may really crystallise or unmix. VASP then calculated the cells in r²SCAN+rVV10 at one k-point, without spin. A cell counts as relaxed if no force is over 0.15 eV/Å. A learned potential proposes how the ions follow a strain or a field, and directions in which it slides are pinned. That can leave one cell's modulus a fifth too high. The moduli are Voigt's averages, an upper bound. Neighbours are counted within 0.4 Å of the sum of their covalent radii but not across four-membered rings, and their means are over the atoms other than hydrogen. The mean bond length averages each kind of bond's median, and leaves out bonds to hydrogen. The formation energy is from the elements' crystals and molecules, whose runs had their own cutoff and k-meshes, with no correction. The electrons' responses are plain r²SCAN's. The spectrum is of independent electrons on a finer mesh, with the empty bands raised by HSE06's shift. The index is at 633 nm, from ε∞ in a finite field, with that spectrum's dispersion. A defect's absorption can pull a cell's index below √ε∞.", "check_against_measurements": {"summary": "Against measurements on deposited films, at their measured densities, this method's mean error, and its root-mean-square error in a change, were: Young's modulus 15% high and 31% (9 cases, and 4 with no value); index 31% high and 76% (10 cases, and 7 with no value); dielectric constant κ 4% low and 23% (13 cases, and 1 with no value). Over amorphous materials of all sorts, they were 1% high and 2% for 50 bond lengths, and 1% high and 13% for 53 coordination numbers. The index did no better than predicting no change. No formation energy or thermal conductivity was compared.", "properties": {"Young's modulus": {"bar": "missed, with an error in a change of 31%, against a bar of 22% and 143% for predicting no change", "least_change_taken_as_resolved": "37%"}, "dielectric constant κ": {"bar": "missed, with an error in a change of 23%, against a bar of 15% and 40% for predicting no change", "least_change_taken_as_resolved": "27%"}, "mean bond length": {"bar": "missed, with an error in a change of 2.7% among films, against a bar of 2% and 22% for predicting no change", "least_change_taken_as_resolved": "4%"}, "mean coordination number": {"bar": "missed, with an error in a change of 13% (15% among films), against a bar of 10% and 69% for predicting no change", "least_change_taken_as_resolved": "17%"}}, "failed": {"refractive index": "an error in a change of 76%, against a bar of 3.5% and 18% for predicting no change"}}, "atoms_in_the_cell": {"C": 23, "H": 14, "N": 16, "Si": 55}, "density_g_per_cm3": 2.253, "youngs_modulus_gpa": 145.142, "mean_coordination": 3.745, "mean_bond_length_angstrom": 1.942, "formation_energy_ev_per_atom": -0.114, "pressure_gpa": -3.148, "bulk_modulus_gpa": 82.2, "shear_modulus_gpa": 60.189, "failures": [], "structure_from_the_learned_potential": {"cubic_cell_side_angstrom": 11.492, "positions_angstrom": {"C": [[5.816, 5.818, 6.957], [7.178, 8.285, 11.185], [7.761, 8.21, 8.012], [6.898, 11.246, 7.819], [7.496, 1.452, 5.488], [9.419, 11.489, 3.494], [9.655, 9.294, 1.148], [9.678, 1.572, 7.703], [11.47, 2.164, 10.284], [9.411, 10.476, 6.416], [4.409, 9.816, 10.126], [8.658, 3.397, 0.251], [6.993, 1.7, 2.432], [7.824, 5.752, 9.437], [0.369, 10.762, 11.277], [0.548, 10.049, 2.974], [9.23, 10.384, 9.727], [6.629, 4.261, 4.779], [5.025, 6.874, 9.717], [7.255, 9.64, 5.085], [5.971, 2.737, 7.74], [4.852, 10.486, 3.103], [5.212, 7.42, 4.119]], "H": [[1.471, 0.897, 1.745], [5.12, 2.097, 4.268], [6.001, 5.955, 1.855], [3.329, 5.311, 5.856], [5.268, 9.235, 7.754], [2.803, 7.484, 5.531], [2.902, 6.049, 3.501], [0.126, 1.696, 3.13], [11.081, 2.791, 1.354], [0.339, 3.226, 7.758], [11.261, 4.602, 3.546], [4.911, 0.641, 6.186], [4.298, 9.67, 5.421], [6.585, 4.3, 1.81]], "N": [[4.802, 8.155, 1.181], [7.285, 10.752, 1.553], [2.919, 8.741, 3.301], [9.529, 0.735, 0.716], [0.506, 11.392, 8.244], [0.13, 0.469, 5.441], [7.834, 6.676, 4.934], [4.933, 0.601, 0.539], [8.446, 4.263, 6.701], [9.818, 8.621, 4.144], [9.833, 4.152, 9.139], [2.645, 0.662, 10.238], [2.847, 10.309, 0.982], [7.395, 8.125, 2.572], [10.024, 2.668, 4.907], [0.573, 9.392, 6.049]], "Si": [[3.367, 7.263, 4.194], [10.761, 2.785, 8.69], [9.534, 7.545, 7.571], [0.966, 10.587, 4.804], [8.15, 8.179, 4.158], [2.808, 9.138, 9.193], [0.953, 9.726, 7.803], [3.269, 2.326, 10.138], [6.558, 2.457, 4.127], [5.868, 0.188, 1.943], [10.539, 8.912, 9.223], [1.39, 3.42, 10.772], [5.631, 9.305, 4.388], [8.227, 6.748, 10.96], [3.961, 5.4, 7.206], [8.944, 2.481, 6.238], [6.514, 6.727, 8.482], [10.156, 2.319, 0.293], [6.186, 1.116, 6.793], [8.412, 0.53, 2.042], [4.343, 3.487, 8.451], [1.272, 10.952, 1.44], [10.71, 1.257, 4.189], [5.351, 2.17, 11.232], [5.77, 10.131, 8.854], [1.12, 8.168, 3.026], [8.386, 0.509, 8.798], [6.903, 2.324, 9.422], [1.015, 9.08, 10.707], [3.718, 11.153, 11.203], [2.051, 5.642, 10.647], [7.816, 9.151, 1.23], [5.291, 8.258, 10.955], [0.995, 7.247, 0.668], [5.86, 7.32, 2.347], [7.709, 9.765, 6.921], [3.304, 6.871, 8.93], [10.005, 10.741, 11.437], [6.604, 4.126, 6.679], [3.866, 9.364, 1.958], [0.897, 0.501, 9.942], [8.344, 11.249, 4.989], [10.342, 8.95, 5.829], [3.301, 10.311, 4.285], [4.548, 5.114, 10.453], [10.27, 7.738, 0.121], [8.395, 5.032, 4.896], [8.33, 4.014, 10.102], [10.223, 9.834, 2.913], [7.709, 9.226, 9.651], [10.744, 0.224, 7.008], [9.108, 5.289, 8.1], [7.078, 3.084, 1.149], [6.166, 6.138, 5.121], [9.917, 3.94, 3.624]]}}, "structure_relaxed_by_dft": {"cubic_cell_side_angstrom": 11.492, "positions_angstrom": {"C": [[5.826, 5.802, 6.922], [7.148, 8.321, 11.204], [7.753, 8.2, 8.006], [6.878, 11.23, 7.797], [7.506, 1.438, 5.47], [9.408, 0.029, 3.474], [9.607, 9.289, 1.184], [9.651, 1.543, 7.7], [11.465, 2.164, 10.278], [9.425, 10.474, 6.4], [4.367, 9.785, 10.091], [8.639, 3.357, 0.21], [6.972, 1.712, 2.431], [7.836, 5.734, 9.436], [0.342, 10.744, 11.253], [0.547, 10.061, 2.931], [9.197, 10.359, 9.723], [6.709, 4.265, 4.736], [5.045, 6.86, 9.695], [7.274, 9.632, 5.079], [5.972, 2.7, 7.697], [4.851, 10.466, 3.064], [5.201, 7.375, 4.065]], "H": [[1.473, 0.907, 1.689], [5.125, 2.141, 4.299], [6.215, 5.95, 1.727], [3.292, 5.287, 5.844], [5.212, 9.248, 7.668], [2.828, 7.477, 5.557], [2.873, 6.031, 3.512], [0.118, 1.721, 3.078], [11.067, 2.773, 1.367], [0.312, 3.15, 7.694], [10.996, 5.032, 5.531], [4.902, 0.585, 6.13], [4.028, 9.675, 5.531], [6.568, 4.285, 1.772]], "N": [[4.736, 8.1, 1.16], [7.256, 10.805, 1.504], [2.899, 8.715, 3.3], [9.531, 0.721, 0.709], [0.526, 11.426, 8.208], [0.116, 0.477, 5.385], [7.868, 6.669, 4.917], [4.909, 0.617, 0.491], [8.448, 4.259, 6.708], [9.853, 8.639, 4.12], [9.84, 4.136, 9.117], [2.627, 0.653, 10.201], [2.836, 10.309, 0.96], [7.18, 8.346, 2.694], [10.019, 2.696, 4.915], [0.622, 9.429, 5.992]], "Si": [[3.359, 7.248, 4.203], [10.733, 2.755, 8.654], [9.537, 7.544, 7.574], [1.014, 10.632, 4.736], [8.211, 8.185, 4.226], [2.767, 9.071, 9.19], [0.952, 9.741, 7.755], [3.269, 2.302, 10.026], [6.577, 2.458, 4.124], [5.832, 0.217, 1.912], [10.586, 8.94, 9.124], [1.369, 3.488, 10.392], [5.927, 9.209, 3.96], [8.209, 6.684, 11.074], [3.968, 5.369, 7.172], [8.938, 2.47, 6.23], [6.527, 6.701, 8.466], [10.148, 2.321, 0.294], [6.176, 1.078, 6.738], [8.393, 0.549, 2.024], [4.355, 3.458, 8.379], [1.259, 10.956, 1.404], [10.695, 1.316, 4.148], [5.362, 2.179, 11.177], [5.736, 10.09, 8.802], [1.076, 8.141, 3.043], [8.377, 0.474, 8.776], [6.919, 2.299, 9.38], [0.896, 9.027, 10.652], [3.698, 11.143, 11.171], [2.101, 5.609, 10.8], [7.765, 9.209, 1.218], [5.281, 8.24, 10.944], [0.946, 7.265, 0.698], [5.8, 7.237, 2.285], [7.701, 9.756, 6.903], [3.315, 6.797, 8.939], [9.978, 10.718, 11.433], [6.633, 4.114, 6.65], [3.818, 9.337, 1.934], [0.877, 0.49, 9.923], [8.367, 11.249, 4.974], [10.386, 8.953, 5.818], [3.365, 10.241, 4.307], [4.648, 5.064, 10.491], [10.165, 7.664, 0.261], [8.502, 5.029, 4.883], [8.326, 3.991, 10.07], [10.216, 9.884, 2.894], [7.685, 9.199, 9.66], [10.757, 0.24, 6.968], [9.132, 5.296, 8.098], [7.059, 3.064, 1.1], [6.198, 6.122, 5.076], [10.607, 4.339, 4.197]]}}, "run_times": ["melt and quenches on learned NEPs in LAMMPS, and an anneal on PET-MAD-S 1.6, 6 runs (108 to 112 atoms): 2,843 to 5,708 s each on 4 vCPUs (AMD EPYC, Intel Xeon).", "r²SCAN+rVV10 relaxation in VASP, 6 runs (108 to 112 atoms): 394 to 2,591 s each on 16 vCPUs (AMD EPYC, Intel Xeon).", "r²SCAN response to a field in VASP, 3 runs (108 to 112 atoms): 1,970 to 2,398 s each on 16 vCPUs (AMD EPYC).", "r²SCAN response to a field in VASP (again, by damped steps, as the Born charges had missed their sum rule) (108 atoms): 5,261 s on 16 vCPUs (AMD EPYC).", "r²SCAN+rVV10 force constants in VASP, 2 runs (108 to 112 atoms): 778 to 1,195 s each on 16 vCPUs (AMD EPYC).", "r²SCAN+rVV10 elastic constants in VASP, 6 runs (108 to 112 atoms): 825 to 1,753 s each on 16 vCPUs (AMD EPYC).", "HSE06 levels in VASP, 4 runs (108 to 112 atoms): 98 to 268 s each on 16 vCPUs (AMD EPYC, Intel Xeon).", "r²SCAN optical spectrum in VASP, 4 runs (108 to 112 atoms): 414 to 790 s each on 16 vCPUs (AMD EPYC).", "r²SCAN response to a field in VASP (again, by damped steps, as the Born charges had missed their sum rule), with no result: 11,331 s on 16 vCPUs (AMD EPYC).", "r²SCAN response to a field in VASP, with no result: 69 s on 16 vCPUs (AMD EPYC)."]}